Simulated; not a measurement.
{"property": "core-level binding energies and their shifts (XPS)", "surface": "hydroxylated hexagonal La₂O₃(0001), with 10.0 OH per nm²", "species": "What this step leaves on the surface.", "step": "First ligand exchange, on hydroxylated hexagonal La₂O₃(0001), with 10.0 OH per nm²: TaCl₅ binds at O–H and loses Cl as HCl", "equation": "O–H* + TaCl₅ → O–TaCl₄* + HCl", "notation": "A star marks what is bound to the surface.", "molecules": ["TaCl₅, tantalum pentachloride", "HCl, hydrogen chloride"], "structure_from": "r²SCAN+rVV10 in our DFT code relaxed it, after a search with a learned potential. Nothing here shows that the step occurs, and the product may have lower forms.", "series": ["Core levels after a step on several surfaces: TaCl₅ binds at X–H and loses Cl as HCl, changing the surface", "Core levels after a step on hydroxylated hexagonal La₂O₃(0001), with 10.0 OH per nm²: TaL₅ binds at O–H and loses L as HL, changing the ligand L", "Core levels after a step on hydroxylated hexagonal La₂O₃(0001), with 10.0 OH per nm²: TaCl₅ loses one Cl after another, the first as it arrives from the gas, changing the number of ligands already lost"], "slab": "The slab was cut from the bulk crystal, with 2 layers of five planes, of which the lowest is held. Water was split on it, at places that were sought with the learned potential PET-MAD and ranked in r²SCAN+rVV10. Its top layer is an oxyhydroxide, with one OH in twelve buried. Its back is bare and relaxed. Here its cell has 60 O, 36 La, 11 H, Ta and 4 Cl in all, on 1.20 nm², which makes 0.83 of the added species per nm². The ending has many forms. This is the lowest that a search found in this cell, and an adsorbate may bring about a lower one. The clean face is metastable, as a rearranged form of a slab of 108 atoms lies about 0.2 eV lower in r²SCAN+rVV10.", "definition": "A binding energy is the energy that takes one electron out of that atom's core shell, with the other electrons relaxed and the nuclei held, as in the main line of an X-ray photoelectron spectrum (XPS). It counts from the clean face's vacuum level, with the substrate's own lines held where they are on the clean face, as spectra are aligned in practice. A measured spectrum counts from the sample's Fermi level, and so lies several eV lower, so it's the distances between the lines here, the substrate's included, that compare with one. A shift is this line less the other, so that a positive one is a higher binding energy. Its initial-state part is the change in the depth of the shell's Kohn–Sham level without a hole, and its final-state part is the rest, which is negative where the hole is better screened. Satellites, multiplets and vibrations are left out.", "method": "Plane-wave PAW DFT in VASP 6.6.1, in r²SCAN, HSE06 and PBEsol, all on that one structure, with a cutoff of 450 eV, real-space projectors, Gaussian smearing of 0.05 eV, the Γ point, and the Coulomb kernel cut off across the vacuum. The PAW files are O, La, H, Ta_pv and Cl_GW. Each energy is the difference of two self-consistent total energies, with and without the hole (ΔSCF). The hole is spherical and has no spin, and the rest of the core is frozen. The runs have no spin. The electron leaves the slab. Our own classical correction turns the thin slab, with a hole in every cell, into a thick solid with one hole. It treats the hole as a charge in a layered dielectric (after Komsa and Pasquarello, Phys. Rev. Lett. 110, 095505, 2013), whose permittivity is the slab's own answer to a field in r²SCAN. With a hole the bands' fillings are held, with few or no empty bands, so VASP's warnings of too few bands and of their order are expected. The energy is minimised until a step gains under 3 meV, or for at most 16 steps (twice, if those still gain over 30), in PBEsol from the ground state's orbitals, and then in each other functional from the last one's. That aims at the state which grows out of the ground state, though where the hole pulls an empty level down, electrons can drift into it. Charges are Bader's, from critic2, and count the hole's own. They're only a rough guide to a shift, since a hole makes its atom's basin swell, and the border between two atoms of one element moves easily. So a species' gain of Bader electrons overstates what the hole draws from the slab, most of all where its atom is bonded to the surface. A bond here is a distance within about 0.4 Å of the sum of two covalent radii.", "scale": "The calculation gives only differences, so each functional is made to match one measured line of each element, which no shift depends on: Ta 4f7/2 at 21.6 eV from the Fermi level in tantalum (as given by the X-Ray Data Booklet), with HSE06 made to match r²SCAN on TaCl5 gas instead; Cl 2p3/2 at 207.39 eV in HCl gas (as given by Beach, 1985); O 1s at 539.9 eV in H2O gas (as given by Ozaki et al., 2016). ", "known_errors": "Our lab check was on OH, water and small molecules on oxides, half of them on TiO₂. r²SCAN missed 14 measured shifts between two lines of one element in one sample by 0.30 eV on average, or 11% of their mean size (HSE06 by 0.31 eV and PBEsol by 0.29 eV), and by 1.1 at most, and had the right sign in 14 of the 14 of 0.2 eV or more. It missed 4 distances between lines of unlike elements by 0.34 eV on average, or 0.16% (HSE06 by 0.26 eV and PBEsol by 0.53 eV), and by 0.5 at most. That met our own marks. It had no case like this one, with such a species on this sort of substrate, so these values' errors may be larger. A transition metal's own line in a compound is less sure: r²SCAN missed 6 measured shifts of Ti, Cr, Fe and Co between gases by 0.45 eV on average, or 18% (HSE06 by 0.30 eV). The scale of Ta is set in a metallic crystal, and carries over to other materials less well. On such scales r²SCAN's binding energies of gases were off from measurements by -0.1 to +0.1 eV for Sn, -1.2 to -0.3 eV for Ti, -1.1 to -0.3 eV for Cr, +0.3 to +0.4 eV for Fe and +0.2 to +0.9 eV for Co (at most 0.3%), and no other element was tested. A distance between such a line and another element's has that error too, and shifts between like compounds should be surer. On the molecules by which we chose the PAW files, r²SCAN's shifts differed on average from those of all-electron PySCF, whose whole core relaxes, by 0.19 eV for Ta (6%; 3 molecules; 0.07 eV in the final-state part alone), 0.09 eV for Cl (3%; 7 molecules; 0.03 eV in the final-state part alone) and 0.03 eV for O (2%; 8 molecules; 0.05 eV in the final-state part alone). In tests on a few insulators and semiconductors, a line moved by 0.03 eV on average and 0.16 at most with the holes twice as far apart, at the same coverage (21 holes, in PBEsol); by 0.03 eV on average and 0.10 at most with a thicker slab (9 holes, in PBEsol); by 0.01 eV on average and 0.08 at most with a finer k-mesh (15 holes, in PBEsol); by 0.03 eV on average and 0.13 at most with a cutoff of 600 eV and exact projectors (9 holes, in r²SCAN). Between our thin slabs of one compound, the distance of the substrate's own lines from each other varies by up to about 0.4 eV (0.7 in SrTiO₃). No shift of a surface species from a free molecule was checked against measurements, and such a one also has the error of the face's vacuum level. The lines are for this coverage, and include the field of the species in the other cells. In three PBEsol tests outside metals, a quarter of the coverage moved a line by 0.14 to 0.37 eV, or 14 to 27% of the species' change to the vacuum level. A line also depends on its structure: bonds 0.02 Å shorter moved one molecule's Hf 4f by 0.22 eV.", "doubts_on_the_structure": ["Each line's atom is described by its bonds in the structure that was used."], "not_calculated": "La's line, which charge transfer splits in two.", "substrate": {"about": "Its own lines are of a hole on one atom near the clean slab's middle, which is only 6 Å under its outermost atoms, moved by their initial-state shifts to the mean of that element's atoms there.", "doubt": "The energy of the hole in O was slow to settle, so such a line, and the shifts from it, are less sure.", "binding_energy_eV": {"O 1s": {"r²SCAN": 532.08, "HSE06": 532.0, "PBEsol": 532.34}}, "standard_deviation_of_those_atoms'_levels_in_r²SCAN_eV": {"O": 0.11}, "electronic_permittivity_in_the_slab's_middle_in_r²SCAN": 4.2, "change_of_the_vacuum_level_from_the_clean_face's_in_r²SCAN_eV": 0.86}, "lines": [{"line": "Ta 4f7/2", "atom": "Ta1", "which_is": "Ta in Cl4Ta, bonded to 4 Cl, and to O of the surface", "atoms_like_it_with_itself": 1, "bond_lengths_ang": {"Cl": [2.35, 2.35, 2.36, 2.38], "surface O": [1.74]}, "height_over_the_clean_face's_outermost_heavy_atom_ang": 1.9, "doubt": "Its energy was slow to settle, as La₂O₃'s is without a hole too, and so is a little less sure.", "binding_energy_eV": {"r²SCAN": 31.07, "HSE06": 31.12, "PBEsol": 30.51}, "shifts": [{"from": "free TaCl5's Ta bonded to 5 Cl", "eV": {"r²SCAN": -2.78, "HSE06": -2.73, "PBEsol": -2.74}, "initial-state_part_in_r²SCAN_eV": -1.84, "final-state_part_in_r²SCAN_eV": -0.94}], "in_r²SCAN": {"bader_charge_without_and_with_the_hole_e": [2.55, 2.32], "species'_gain_of_bader_electrons_with_the_hole": 0.43, "correction_for_the_hole's_images_already_included_eV": 3.32}}, {"line": "Cl 2p3/2", "atom": "Cl2", "which_is": "Cl in Cl4Ta, bonded to Ta", "atoms_like_it_with_itself": 4, "bond_lengths_ang": {"Ta": [2.35]}, "height_over_the_clean_face's_outermost_heavy_atom_ang": 2.8, "doubt": "Its energy was slow to settle, as La₂O₃'s is without a hole too, and so is a little less sure.", "binding_energy_eV": {"r²SCAN": 203.71, "HSE06": 203.77, "PBEsol": 203.67}, "shifts": [{"from": "free TaCl5's Cl bonded to Ta (the mean of 5 such atoms, at 205.97 eV in r²SCAN, which lie from 205.54 to 206.26)", "eV": {"r²SCAN": -2.26, "HSE06": -2.23, "PBEsol": -2.29}, "initial-state_part_in_r²SCAN_eV": -1.46, "final-state_part_in_r²SCAN_eV": -0.8}], "in_r²SCAN": {"bader_charge_without_and_with_the_hole_e": [-0.59, 0.08], "species'_gain_of_bader_electrons_with_the_hole": 0.17, "range_of_the_like_atoms'_initial-state_shifts_from_this_one_eV": [-0.01, 0.04], "correction_for_the_hole's_images_already_included_eV": 3.46}}, {"line": "O 1s", "atom": "O3", "which_is": "surface O bonded to 2 La, and to Ta of the species", "atoms_like_it_with_itself": 1, "bond_lengths_ang": {"La": [2.69, 2.73], "species Ta": [1.74]}, "height_over_the_clean_face's_outermost_heavy_atom_ang": 0.2, "doubt": "Its energy was slow to settle, as La₂O₃'s is without a hole too, and so is a little less sure.", "binding_energy_eV": {"r²SCAN": 535.72, "HSE06": 535.73, "PBEsol": 535.74}, "shifts": [{"from": "the substrate's own line", "eV": {"r²SCAN": 3.64, "HSE06": 3.73, "PBEsol": 3.4}, "initial-state_part_in_r²SCAN_eV": 3.21, "final-state_part_in_r²SCAN_eV": 0.43}], "in_r²SCAN": {"bader_charge_without_and_with_the_hole_e": [-1.02, -0.64], "correction_for_the_hole's_images_already_included_eV": 3.31}}, {"line": "O 1s", "atom": "O4", "which_is": "surface O bonded to H and 3 La", "atoms_like_it_with_itself": 1, "bond_lengths_ang": {"H": [0.96], "La": [2.49, 2.53, 2.92]}, "height_over_the_clean_face's_outermost_heavy_atom_ang": -0.3, "doubt": "Its energy was slow to settle, as La₂O₃'s is without a hole too, and so is a little less sure.", "binding_energy_eV": {"r²SCAN": 534.18, "HSE06": 534.14, "PBEsol": 534.21}, "shifts": [{"from": "the substrate's own line", "eV": {"r²SCAN": 2.1, "HSE06": 2.13, "PBEsol": 1.87}, "initial-state_part_in_r²SCAN_eV": 0.82, "final-state_part_in_r²SCAN_eV": 1.28}], "in_r²SCAN": {"bader_charge_without_and_with_the_hole_e": [-1.36, -0.84], "correction_for_the_hole's_images_already_included_eV": 3.08}}], "agreement_of_the_functionals": {"shifts_whose_sign_they_agree_on": 4, "shifts_whose_sign_they_disagree_on": 0, "their_mean_span": "0.18 eV, or 7% of the shifts' mean size"}, "clean_face's_top_atoms'_binding_energies_in_r²SCAN_eV": ["O bonded to H and 2 La, 0.0 Å deep: 534.17", "O bonded to H and 3 La, 0.3 Å deep: 534.66", "O bonded to 4 La, 2.4 Å deep: 532.16", "O bonded to 6 La, 3.3 Å deep: 531.82", "O bonded to 5 La, 3.2 Å deep: 531.90"], "structure": {"about": "In Å, with z along the outward normal. The atoms with lines are numbered, and the rest of the species and the slab's nearest atoms follow.", "cell_ang": [[11.786, 0.0, 0.0], [-5.893, 10.207, 0.0], [0.0, 0.0, 25.0]], "atoms": ["Ta1 0.00 0.00 0.00", "Cl2 -1.85 -1.13 0.90", "O3 -0.20 -0.23 -1.71", "O4 -3.17 0.03 -2.15", "Cl 1.99 1.30 0.09", "Cl -1.17 2.02 0.37", "Cl 1.33 -1.83 0.64", "H -2.95 -0.03 -1.22", "La -3.55 -2.00 -3.54", "H -5.54 -0.71 -1.78", "La -1.49 1.02 -3.76", "H -2.97 2.54 -1.81", "H 2.33 -3.25 -1.25", "H 0.19 2.57 -1.80", "H 2.36 3.60 -1.16", "La 0.57 -2.03 -3.56", "O -2.95 2.75 -2.75", "H -1.47 -2.92 -1.21", "O -5.92 -0.54 -2.64", "H 2.69 -0.82 -1.72", "La -5.19 1.61 -3.53", "O -3.68 0.46 -5.03", "O 0.21 2.51 -2.76", "O 2.60 -0.67 -2.67", "O -1.48 -1.31 -4.41", "O -1.45 -3.09 -2.16", "O 2.54 3.84 -2.08", "O 2.41 -3.42 -2.19", "O 0.77 0.39 -4.98"]}, "run_times": ["the ground state of a slab in VASP, in PBEsol and then r²SCAN and then HSE06, with its answer to a field (112 atoms): 4,177 s on 16 vCPUs (AMD EPYC).", "a core hole of a slab in VASP, in PBEsol and then r²SCAN and then HSE06, 4 runs (112 atoms): 2,479 to 3,059 s each on 16 vCPUs (AMD EPYC, Intel Xeon)."]}